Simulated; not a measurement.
{"material": "amorphous In₇₈Sn₂₂ oxide", "nominal_atomic_percent": {"In": 29.89, "O": 61.69, "Sn": 8.43}, "how_its_cells_were_made": "The learned potential PET-MAD-S 1.6 cooled 6 melts of about 100 atoms (starting temperature 3500 to 4200 K) at 78 to 240 K/ps, with its pressure corrected to DFT's, to 45% of their starting temperature, and then to 300 K in a few ps. VASP, in r²SCAN+rVV10 without spin, then relaxed each glass's atoms and volume at 0 K. Springs kept the hot anions from pairing. So fast a quench leaves more disorder than a real glass has, and the composition may really crystallise or unmix.", "cell": "Number 5 of 6. One cell's values scatter about the glass's.", "atoms_in_the_cell": {"In": 30, "O": 61, "Sn": 8}, "structure": {"method": "A learned potential's quench, last relaxed in r²SCAN+rVV10 by our DFT code.", "cubic_cell_side_angstrom": 11.064, "positions_angstrom": {"In": [[8.57, 9.57, 2.26], [4.55, 7.13, 9.05], [0.22, 4.65, 2.16], [7.69, 9.27, 5.62], [8.71, 0.93, 4.8], [0.52, 9.88, 6.08], [4.99, 7.1, 5.18], [5.89, 8.57, 0.61], [8.11, 6.42, 3.85], [11.06, 6.37, 9.77], [6.03, 4.29, 9.61], [4.16, 4.02, 6.51], [6.86, 0.67, 10.69], [0.09, 8.08, 3.44], [0.46, 9.87, 10.65], [6.3, 1.25, 7.58], [8.48, 2.6, 2.38], [0.29, 0.13, 2.49], [1.36, 4.01, 8.2], [2.33, 7.68, 0.96], [2.95, 2.19, 2.47], [8.78, 3.45, 8.9], [3.02, 4.39, 11.06], [4.41, 9.94, 6.7], [3.18, 9.74, 3.35], [7.57, 3.68, 5.6], [0.69, 2.79, 5.1], [5.76, 4.81, 2.41], [8.14, 6.49, 7.41], [5.86, 0.59, 3.07]], "O": [[1.22, 1.7, 3.47], [0.47, 7.82, 5.6], [4.7, 6.6, 3.0], [7.9, 4.68, 10.43], [4.08, 7.7, 10.96], [10.06, 3.18, 1.25], [6.99, 7.35, 5.5], [9.14, 7.34, 10.14], [5.32, 10.36, 10.28], [9.07, 8.38, 4.0], [4.29, 0.69, 7.91], [6.54, 7.69, 9.8], [0.34, 0.89, 7.23], [7.91, 4.84, 2.17], [8.19, 8.49, 7.56], [7.8, 9.85, 0.29], [2.46, 2.74, 6.77], [2.2, 5.67, 1.48], [10.41, 6.07, 3.67], [2.34, 10.3, 6.85], [2.27, 10.69, 9.71], [1.74, 2.34, 9.41], [6.88, 1.58, 1.45], [4.62, 7.93, 7.23], [10.61, 9.24, 1.68], [2.04, 5.45, 9.52], [9.49, 10.52, 6.11], [1.05, 10.0, 4.05], [10.11, 9.88, 9.1], [9.36, 0.55, 2.79], [7.3, 10.35, 3.79], [8.45, 1.94, 7.04], [10.47, 6.0, 0.82], [8.85, 5.46, 5.66], [0.3, 4.27, 6.48], [10.7, 4.12, 9.54], [7.44, 4.62, 7.78], [6.71, 2.34, 9.38], [5.78, 2.88, 6.39], [2.28, 9.87, 1.34], [6.33, 10.72, 6.28], [3.89, 0.7, 3.65], [1.13, 7.97, 10.39], [4.39, 9.04, 4.8], [5.02, 4.65, 0.34], [1.58, 3.24, 0.97], [4.91, 9.97, 1.85], [9.65, 1.7, 9.65], [7.69, 10.93, 8.82], [4.55, 5.06, 8.41], [3.48, 5.65, 5.44], [9.67, 2.81, 4.53], [3.99, 3.89, 3.01], [10.3, 6.38, 7.78], [2.16, 7.64, 3.12], [6.46, 5.04, 4.41], [1.4, 4.45, 3.89], [7.15, 2.15, 4.05], [7.5, 7.47, 1.74], [0.35, 0.65, 0.5], [3.87, 1.63, 0.69]], "Sn": [[2.95, 5.64, 3.43], [10.76, 6.02, 5.81], [3.65, 10.83, 0.15], [2.3, 0.88, 8.06], [8.19, 8.98, 9.48], [0.15, 2.45, 10.79], [8.5, 6.11, 0.58], [9.54, 0.46, 8.03]]}}, "density": {"method": "The volume that VASP's r²SCAN+rVV10 gave after the learned potential's quench.", "known_error": "It was 4% from the measured density (root mean square) in 45 oxide glasses and dense films.", "g_per_cm3": 6.58}, "thermal_conductivity": {"method": "Calculated by the harmonic theory of Allen and Feldman, in r²SCAN+rVV10 without spin, by our plane-wave PAW DFT code. That relaxed the cell's atoms again at its volume, to 0.003 eV/Å, and found its force constants by perturbation theory, at 500 eV and Γ. They were interpolated to 4×4×4 wavevectors, with the long-ranged forces of the Born charges. A mode's diffusivity sums its couplings to the others by the heat flux, and we gave that sum's delta function a Gaussian's standard deviation of 0.99 meV, which is four spacings of the lower half of the modes. The modes have Bose–Einstein statistics, and the structure is frozen at every temperature. Anharmonicity, the long free paths of sound waves, any electrons' heat and a film's interfaces are left out.", "known_error": "It usually reads low, and it failed its check on films. For about 55 bulk oxide glasses at room temperature, it gave a median 0.8 of the measured value, and 0.65 to 1.1 for eight in ten. About a quarter of those were measured as diffusivities, which we multiplied by our own heat capacities. For 19 oxide and nitride films the median was 0.8 too, but that range was 0.5 to 1.6, and it predicted the changes between one laboratory's films no better than assuming none. In–Zn and In–Ga–Zn oxides read 0.45 to 0.75, and no oxide of Hf or Zr could be checked. Other temperatures are nearly unchecked, and the cold values can be much lower still, as Si₃N₄'s was at 100 K.", "cautions": ["Some of these results are doubtful; see the notes after them."], "at_300_k_w_per_m_k": 0.711, "along_x_y_and_z_at_300_k_w_per_m_k": [0.724, 0.712, 0.698], "by_temperature_w_per_m_k": {"100 K": 0.417, "150 K": 0.537, "200 K": 0.618, "250 K": 0.673, "300 K": 0.711, "400 K": 0.757, "500 K": 0.782, "600 K": 0.796}, "notes_on_the_results": {"cautions": ["In this cell, some interpolated modes away from Γ are imaginary, and are left out."]}}, "dielectric_response": {"method": "Perturbation theory in r²SCAN+rVV10 by our DFT code, on a shifted 2×2×2 mesh, with the ions' part from the harmonic modes at Γ. One soft mode can dominate that part in a cell.", "known_error": "These weren't themselves checked against measurements. In 356 oxide cells both constants were a median 2% above those of a method in VASP, whose static constant erred by about 25% against measured oxides. That one was 1.6 to 1.8 times too high for five of nine films with much La or Zr, and only 0.4 to 0.6 of the four highest measured constants, those of Nb₂O₅, SrTa₂O₆, LaLuO₃ and a bismuth borate.", "electronic_dielectric_constant": 4.44, "static_dielectric_constant": 16.5, "mean_born_charges_e": {"In": 3.24, "O": -2.12, "Sn": 3.99}}, "notes_on_the_results": {"remarks": ["2 of the 6 melts showed Bragg peaks at first, and ended amorphous only when cooled again, faster."]}, "run_times": ["r²SCAN+rVV10 relaxation, perturbation theory with a field and Allen–Feldman sums in our DFT code (99 atoms): 700 s on 16 vCPUs (AMD EPYC)."]}